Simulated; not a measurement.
{"material": "A stack of α-In₂Se₃ (fourfold side up), α-In₂Se₃ (fourfold side down) and α-In₂Se₃ (fourfold side down), from the bottom, stacked as AcBbA BcCaB CaAbC", "series": ["3 layers of α-In₂Se₃: the stacking changes"], "method": "Plane-wave PAW DFT in VASP, with static nuclei and a dipole correction, for a free-standing stack. It's relaxed in r²SCAN+rVV10 at 380 eV and 9×9 k-points, and again in each of rev-vdW-DF2, optB86b-vdW and LDA, on that method's own lattice. The lattice is the lone layer's. HSE06-D3(BJ) gives single points on the r²SCAN+rVV10 structures, at 350 eV and 6×6 k-points. Levels are generalised Kohn–Sham ones, on the mesh and the lines of symmetry, or for HSE06 on its mesh and at the main method's edges and valleys. Spin–orbit coupling is left out unless it's named, and starts with spin were tried in r²SCAN+rVV10. Each layer's type of structure is assumed, and it may never have been made in that form. The stacking is chosen, and keeps its threefold symmetry. It needn't be the lowest. Where a gap is closed, or so small that the smearing lets charge cross it, those k-points are too few. So unless a doubt says otherwise, the levels there, and any step and moved electrons, are from single points with 30×30 k-points and a smearing of 0.01 eV. So is the binding energy, while the structures keep the usual settings. The FFT grids are set by hand, so that compared runs share them, and VASP warns wherever one is under its accurate size.", "definitions": "A stacking's letters are its planes' sites from the bottom, with capitals for the anions and a space between layers. Two layers are parallel if the sites run the same way from the first plane of each to its second. The binding energy is against the layers alone on the same lattice, per area of one interface, and a spacing is between the facing planes of atoms. The potential's step is the electrostatic potential in the vacuum above less that below, and so is positive where the dipole points up. An electron's vacuum level is that much higher below than above. The polarisation is the dipole per area, which is ε₀ times the step. The moved electrons are those that cross the middle of a gap as the layers are put together.", "known_errors": ["Against measurements, r²SCAN+rVV10's mean absolute error, as a share of their mean, is 16% for the steps of BN's and four dichalcogenides' parallel stacks of 2 to 6 layers (chiefly Wang et al., arXiv:2108.07659, and Cao et al., arXiv:2407.20303; 14 values, mostly too low; 18% in changes between like cases, with 13 of 16 the right way; mark met); 0.3% for hexagonal layers' lattice constants, against their bulk crystals' (11 values, mostly too high; 2.2% in changes between like cases, with 53 of 53 the right way; mark met); 1.6% for the distances between layers' middles, against their bulk crystals' (13 values, mostly too high; 3.4% in changes between like cases, with 67 of 67 the right way; mark met). The marks are our own, and were set beforehand.", "r²SCAN+rVV10's steps are 10% off measured ones in bilayers and 20% in thicker stacks, for BN and dichalcogenides. It puts MoS₂'s above those of WS₂, MoSe₂ and WSe₂, where the one study of all four puts it lowest.", "The LDA has no long-range dispersion. Its binding energies in an early sample of bilayers differ from r²SCAN+rVV10's by 34% (144 cases, mostly below, and 50% at worst).", "Band edges and gaps weren't checked against measurements. These methods' gaps, HSE06's included, are usually under a free layer's quasiparticle gap."], "doubts": ["Some of these results are doubtful; see the notes after them."], "layers": [{"layer": "α-In₂Se₃ (fourfold side up)", "structure": "of α-In₂Se₃'s type", "r²SCAN+rVV10": {"own_lattice_constant_A": 4.028, "strain_percent": 0.0, "size_of_its_own_step_V": 1.364}}, {"layer": "α-In₂Se₃ (fourfold side down)", "structure": "of α-In₂Se₃'s type", "r²SCAN+rVV10": {"own_lattice_constant_A": 4.028, "strain_percent": 0.0, "size_of_its_own_step_V": 1.364}}], "each_layer_against_the_one_below": ["antiparallel", "parallel"], "lattice_constant_A": {"r²SCAN+rVV10": 4.028, "rev-vdW-DF2": 4.057, "optB86b-vdW": 4.047, "LDA": 3.982}, "binding_energy_meV_per_A2": {"r²SCAN+rVV10": 15.5, "LDA": 11.02}, "spacings_from_the_bottom_A": {"r²SCAN+rVV10": [3.128, 3.058], "rev-vdW-DF2": [3.022, 2.904], "optB86b-vdW": [3.02, 2.91], "LDA": [2.883, 2.749]}, "potential's_step_mV": {"r²SCAN+rVV10": -979.5, "rev-vdW-DF2": -651.5, "optB86b-vdW": -683.4, "LDA": -704.9}, "methods_agree_on_its_sign": "yes", "polarisation_pC_per_m": {"r²SCAN+rVV10": -8.673, "rev-vdW-DF2": -5.769, "optB86b-vdW": -6.051, "LDA": -6.241}, "rise_of_the_mean_potential_at_the_atoms_from_each_layer_to_the_next_mV": {"r²SCAN+rVV10": [111.8, -1100.3], "rev-vdW-DF2": [140.9, -809.9], "rev-vdW-DF2 with spin–orbit coupling": [139.6, -803.3], "optB86b-vdW": [135.6, -834.6], "LDA": [151.3, -880.3]}, "electrons_moved_up_across_each_gap_1e12_per_cm2": {"r²SCAN+rVV10": [-1.96, -6.5]}, "note_on_the_edges": "In r²SCAN+rVV10, rev-vdW-DF2, rev-vdW-DF2 with spin–orbit coupling, optB86b-vdW and LDA the filled and empty bands cross or nearly touch, so there is little or no gap.", "r²SCAN+rVV10_structure": {"cell_A": [[3.4881, -2.0138, 0.0], [3.4881, 2.0138, 0.0], [0.0, 0.0, 41.0]], "fractional_positions": {"Se": "0.0000 0.0000 0.1773; 0.3333 0.3333 0.2505; 0.0000 0.0000 0.3420; 0.3333 0.3333 0.4183; 0.6667 0.6667 0.5098; 0.3333 0.3333 0.5829; 0.6667 0.6667 0.6575; 0.0000 0.0000 0.7490; 0.6667 0.6667 0.8222", "In": "0.6667 0.6667 0.2093; 0.3333 0.3333 0.3117; 0.6667 0.6667 0.4485; 0.0000 0.0000 0.5507; 0.0000 0.0000 0.6877; 0.3333 0.3333 0.7900"}}, "notes_on_the_results": {"doubts": ["In r²SCAN+rVV10, rev-vdW-DF2, rev-vdW-DF2 with spin–orbit coupling, optB86b-vdW and LDA the gap of the stack is under 0.15 eV, or closed (bands that overlap can show as a negative gap, or as a small positive one). So small a gap is rough, since the k-mesh and the smearing can move it by a few hundredths of an eV or more.", "No result for HSE06: VASP's electrons didn't converge."]}, "run_times": ["r²SCAN+rVV10 relaxation in VASP, 3 runs (5 atoms): 115 to 306 s each on 8 vCPUs (AMD EPYC, Intel Xeon).", "r²SCAN+rVV10 relaxation in VASP (15 atoms): 1,371 s on 16 vCPUs (AMD EPYC).", "r²SCAN+rVV10 single point and bands in VASP, 2 runs (15 atoms): 677 to 1,469 s each on 32 vCPUs (Intel Xeon).", "r²SCAN+rVV10 single points in VASP (5 atoms): 318 s on 32 vCPUs (Intel Xeon).", "rev-vdW-DF2 relaxation in VASP, 3 runs (5 to 15 atoms): 144 to 1,002 s each on 8 vCPUs (AMD EPYC).", "rev-vdW-DF2 single point and bands in VASP (15 atoms): 342 s on 16 vCPUs (Intel Xeon).", "rev-vdW-DF2 single point and bands with spin–orbit coupling in VASP, 2 runs (15 atoms): 1,802 to 4,358 s each on 32 vCPUs (AMD EPYC).", "rev-vdW-DF2 single point and bands in VASP (15 atoms): 505 s on 32 vCPUs (Intel Xeon).", "rev-vdW-DF2 single points in VASP (5 atoms): 93 s on 16 vCPUs (AMD EPYC).", "optB86b-vdW relaxation in VASP, 3 runs (5 to 15 atoms): 130 to 900 s each on 8 vCPUs (AMD EPYC, Intel Xeon).", "optB86b-vdW single point and bands in VASP (15 atoms): 314 s on 16 vCPUs (AMD EPYC).", "optB86b-vdW single point and bands in VASP (15 atoms): 590 s on 32 vCPUs (AMD EPYC).", "optB86b-vdW single points in VASP (5 atoms): 218 s on 16 vCPUs (Intel Xeon).", "LDA relaxation in VASP, 3 runs (5 to 15 atoms): 52 to 769 s each on 8 vCPUs (AMD EPYC, Intel Xeon).", "LDA single point and bands in VASP (15 atoms): 442 s on 16 vCPUs (AMD EPYC).", "LDA single point and bands in VASP (15 atoms): 464 s on 32 vCPUs (Intel Xeon).", "LDA single points in VASP (5 atoms): 195 s on 16 vCPUs (Intel Xeon).", "r²SCAN+rVV10 single points with spin in VASP (15 atoms): 2,562 s on 16 vCPUs (AMD EPYC).", "r²SCAN+rVV10 single points of the layers, together and alone, in VASP (15 atoms): 1,716 s on 32 vCPUs (Intel Xeon).", "hybrid's single point in VASP, with no result: 16,665 s on 32 vCPUs (AMD EPYC)."]}